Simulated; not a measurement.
{"material": "CuS₂ on AlN(000-1)", "family": "contacts to nitride semiconductors", "design": {"semiconductor": "AlN", "face": "(000-1)", "contact": "CuS2"}, "name": "CuS₂ on AlN(000-1)", "semiconductor": "AlN", "semiconductor_face": "(000-1)", "contact": "CuS2", "contact_structure": "relaxed from COD 9000742", "contact_space_group": "Pa-3", "spin": "none, so any magnetic order is left out", "terminating_element": null, "segregated_element": null, "method": "Periodic cells of alternating semiconductor and contact, each with two interfaces and its own orientation of the contact, which takes the strain. The learned potential PET-MAD chose each cell's endings and arrangement. Our DFT code then relaxed all but the semiconductor's middle in r²SCAN (PAW, 480 eV). A barrier joins r²SCAN's Fermi level to the bulk's HSE06 band edges through the electrostatic potential in that middle, with spin–orbit coupling in the valence edge. It is the named face's, and the interface energy is the mean of that face's and the opposite one's. The interface energy is against the bulk semiconductor and the strained contact, whose strain energy is the learned potential's, at the chemical potentials given, which are in the middle of any range that is left free, and against the pure element for any added atoms. That with no reservoir has each cell at the potentials that favour it least, of those that the two crystals allow. A relaxation has settled once its forces are under 0.12 eV/Å and the next step promises under 0.03 eV, or once they are under 0.35 eV/Å and two steps have gained under 0.03 eV.", "check_against_measurements": {"summary": "This method failed its comparison with measurements on such contacts. Against published electron barriers of 13 contacts on GaN and AlN, it was 1.16 eV off (root mean square), though studies of n-type and p-type layers differ by more than that among themselves. Within one study, the difference between two contacts was 1.00 eV off, which is worse than the 0.42 eV of predicting none. AlGaN₂, BN, most compounds and interface energies are unchecked. That comparison came before the search was made to favour stoichiometric faces, and a rerun of most of its cases was still worse than predicting none. The calculated gaps of GaN and AlN are 3.15 and 5.61 eV, against a measured 3.43 (Liu et al., MRS Proceedings) and 6.02 (Physical Review B 82, 075208, 2010). So these values are this method's, and aren't known to be a real contact's.", "properties": {}}, "notes": ["on this polar face the barrier is rough, as the potential's slope in the semiconductor's middle is followed in a straight line to the face", "every interface is clean and at 0 K; the search lets the outer 3 to 4 Å of each crystal mix, which for a reactive metal can take up most or all of the contact, as that may be only 11 Å thick", "the search is short and can miss the lowest arrangement, and the barriers have no image lowering or band bending", "the k-mesh is shifted to leave out the zone's centre, so states at a band's very edge aren't sampled; a negative barrier means that the Fermi level lies in the band, and its size is rough", "VASP supplied the band edges' small steps from the k-mesh to the true extrema, and the spin–orbit shift", "in choosing the cells, any more or less N than a stoichiometric face has was priced at whichever end of the semiconductor's range of chemical potentials favours it least", "the search could add or remove outer atoms, so the element that meets the contact needn't be the one that usually ends this face"], "electron_barrier_eV": 3.44, "hole_barrier_eV": 2.17, "hse06_band_gap_eV": 5.61, "interface_energy_J_per_m2": 1.19, "interface_energy_with_no_reservoir_J_per_m2": 1.45, "values_are": "means over the cells", "cells_without_a_result": 0, "barrier_standard_error_eV": 0.45, "barrier_standard_error_is": "from these cells' scatter", "chemical_potentials_against_the_elements_eV": {"Al": -1.63, "N": -1.63, "Cu": -0.28, "S": -0.14}, "cells": [{"contact_face": "(111)", "contact_strains_percent": [0.4, 0.4], "area_angstrom2": 58.5, "formula": "Al63Cu18N62S33", "electron_barrier_eV": 2.99, "hole_barrier_eV": 2.62, "interface_energy_J_per_m2": 1.17, "rough_electron_barrier_at_the_opposite_face_eV": 3.21, "k_mesh": [4, 4, 1], "largest_force_eV_per_angstrom": 0.118, "relaxation_settled": true, "thickest_mixed_layer_angstrom": 0.0, "contact_atoms": 51, "contact_atoms_over_3.6_angstrom_from_the_semiconductors": 35, "structure_from_the_learned_potential": {"lattice_angstrom": [[-7.765, -2.69, 0.0], [-1.553, -8.069, 0.0], [-0.819, 0.739, 36.932]], "species": ["S", "Cu", "Cu", "Cu", "Cu", "Cu", "S", "S", "S", "S", "S", "S", "Al", "Al", "Al", "Al", "Al", "Al", "Al", "N", "N", "N", "N", "N", "N", "N", "Al", "Al", "Al", "Al", "Al", "Al", "Al", "N", "N", "N", "N", "N", "N", "N", "Al", "Al", "Al", "Al", "Al", "Al", "Al", "N", "N", "N", "N", "N", "N", "N", "Al", "Al", "Al", "Al", "Al", "Al", "Al", "N", "N", "N", "N", "N", "N", "N", "Al", "Al", "Al", "Al", "Al", "Al", "Al", "N", "N", "N", "N", "N", "N", "N", "Al", "Al", "Al", "Al", "Al", "Al", "Al", "N", "N", "N", "N", "N", "N", "N", "Al", "Al", "Al", "Al", "Al", "Al", "Al", "N", "N", "N", "N", "N", "N", "N", "Al", "Al", "Al", "Al", "Al", "Al", "Al", "N", "N", "N", "N", "N", "N", "N", "Al", "Al", "Al", "Al", "Al", "Al", "Al", "N", "N", "N", "N", "N", "N", "S", "S", "S", "Cu", "Cu", "Cu", "Cu", "Cu", "S", "S", "S", "S", "S", "S", "S", "S", "Cu", "Cu", "Cu", "Cu", "S", "S", "S", "S", "S", "S", "S", "S", "Cu", "Cu", "Cu", "Cu", "S", "S", "S", "S", "S", "S", "S"], "cartesian_positions_angstrom": [[-6.905, -5.201, -14.963], [-3.994, -1.662, -14.525], [-7.656, -3.08, -14.509], [-8.41, -6.869, -14.491], [-4.693, -5.726, -14.206], [-2.689, -3.246, -12.808], [-2.866, -5.441, -12.651], [-6.826, -3.05, -12.422], [-4.854, -2.234, -12.415], [-7.622, -7.213, -12.378], [-5.612, -6.506, -12.256], [-1.864, -1.252, -12.221], [-4.619, -8.111, -10.356], [-3.089, -5.367, -10.352], [-7.732, -2.721, -10.286], [-1.565, -2.605, -10.282], [-6.168, -5.43, -10.219], [-7.768, -8.021, -10.166], [-4.662, -2.646, -10.144], [-3.088, -7.173, -9.754], [-4.646, -4.474, -9.716], [-1.577, -4.431, -9.7], [-7.722, -4.516, -9.679], [-7.792, -9.826, -9.645], [-6.175, -7.224, -9.61], [-3.121, -1.782, -9.593], [-3.107, -7.175, -7.801], [-4.651, -4.487, -7.768], [-1.568, -4.465, -7.769], [-7.756, -4.495, -7.758], [-7.782, -9.853, -7.732], [-3.105, -1.782, -7.715], [-6.196, -7.189, -7.72], [-3.105, -5.386, -7.196], [-0.012, -0.007, -7.19], [-6.2, -5.382, -7.18], [-4.67, -2.694, -7.177], [-7.779, -8.058, -7.174], [-1.548, -2.688, -7.167], [-4.639, -8.063, -7.153], [-7.77, -8.066, -5.265], [-6.208, -5.378, -5.269], [-4.662, -2.694, -5.266], [-4.65, -8.065, -5.256], [-3.104, -5.383, -5.278], [-1.549, -2.691, -5.264], [-0.006, -0.002, -5.275], [-1.557, -4.484, -4.684], [-7.762, -4.483, -4.686], [-7.769, -9.864, -4.69], [-6.213, -7.173, -4.687], [-4.656, -4.486, -4.686], [-3.107, -1.795, -4.686], [-3.102, -7.17, -4.679], [-1.553, -4.483, -2.781], [-7.765, -4.483, -2.781], [-7.765, -9.863, -2.781], [-6.212, -7.173, -2.781], [-4.659, -4.483, -2.781], [-3.106, -1.793, -2.781], [-3.106, -7.173, -2.781], [-7.765, -8.069, -2.193], [-6.212, -5.38, -2.193], [-4.659, -2.69, -2.193], [-4.659, -8.069, -2.193], [-3.106, -5.38, -2.193], [-1.553, -2.69, -2.193], [0.0, 0.0, -2.193], [-7.765, -8.069, -0.294], [-6.212, -5.38, -0.294], [-4.659, -2.69, -0.294], [-4.659, -8.069, -0.294], [-3.106, -5.38, -0.294], [-1.553, -2.69, -0.294], [0.0, 0.0, -0.294], [-1.553, -4.483, 0.294], [-7.765, -4.483, 0.294], [-7.765, -9.863, 0.294], [-6.212, -7.173, 0.294], [-4.659, -4.483, 0.294], [-3.106, -1.793, 0.294], [-3.106, -7.173, 0.294], [-1.553, -4.483, 2.193], [-7.765, -4.483, 2.193], [-7.765, -9.863, 2.193], [-6.212, -7.173, 2.193], [-4.659, -4.483, 2.193], [-3.106, -1.793, 2.193], [-3.106, -7.173, 2.193], [-7.765, -8.069, 2.781], [-6.212, -5.38, 2.781], [-4.659, -2.69, 2.781], [-4.659, -8.069, 2.781], [-3.106, -5.38, 2.781], [-1.553, -2.69, 2.781], [0.0, 0.0, 2.781], [-7.764, -8.066, 4.678], [-6.207, -5.383, 4.677], [-4.659, -2.692, 4.684], [-4.66, -8.066, 4.674], [-3.106, -5.38, 4.679], [-1.549, -2.693, 4.673], [-0.001, 0.002, 4.679], [-1.552, -4.483, 5.282], [-7.76, -4.489, 5.269], [-7.767, -9.856, 5.268], [-6.211, -7.173, 5.295], [-4.66, -4.49, 5.282], [-3.099, -1.789, 5.267], [-3.112, -7.173, 5.273], [-3.098, -1.792, 7.151], [-7.766, -4.484, 7.153], [-7.765, -9.856, 7.159], [-3.109, -7.161, 7.167], [-1.558, -4.491, 7.181], [-4.646, -4.493, 7.183], [-6.218, -7.174, 7.196], [-4.651, -2.682, 7.712], [-1.56, -8.074, 7.729], [-1.546, -2.688, 7.775], [-3.099, -5.388, 7.791], [-7.763, -8.064, 7.804], [-4.66, -8.073, 7.804], [-6.224, -5.381, 7.811], [-4.695, -2.701, 9.581], [-1.572, -8.007, 9.609], [-1.533, -2.772, 9.656], [-4.515, -8.087, 9.681], [-6.176, -5.236, 9.695], [-7.89, -8.149, 9.705], [-3.11, -5.386, 9.738], [-7.77, -9.912, 10.166], [-3.107, -1.838, 10.18], [-7.81, -4.427, 10.226], [-4.631, -4.432, 10.196], [-3.064, -7.174, 10.294], [-1.567, -4.486, 10.304], [-6.199, -7.173, 10.841], [-3.151, -2.096, 11.896], [-7.744, -4.13, 11.966], [-6.184, -2.412, 12.021], [-4.333, -4.101, 12.129], [-1.297, -4.469, 12.277], [-2.931, -7.632, 12.32], [-6.144, -8.849, 13.099], [-3.097, -5.514, 13.254], [-7.675, -7.445, 14.044], [-5.422, -2.818, 14.068], [-4.191, -8.348, 14.229], [-2.095, -2.142, 14.836], [-6.479, -5.926, 14.718], [-8.798, -10.58, 14.937], [-3.15, -5.34, 15.324], [-4.749, -7.053, 16.092], [-7.823, -4.495, 16.101], [-8.642, -8.493, 16.068], [-3.87, -3.076, 16.106], [-6.276, -8.918, 16.732], [-5.743, -3.987, 17.39], [-3.026, -8.297, 17.428], [-0.667, -3.763, 17.396], [-5.13, -5.799, 18.088], [-1.785, -6.852, 18.097], [-2.532, -3.38, 18.114], [-6.25, -8.941, 18.76], [-6.226, -2.668, 19.361], [-3.177, -5.36, 19.47], [-2.363, -1.318, 19.411], [-7.013, -6.713, 19.406], [-7.754, -4.484, 19.942], [-1.162, -4.892, 20.689], [-4.554, -3.919, 20.833], [-3.766, -7.371, 20.802], [-8.291, -9.42, 21.292], [-3.303, -2.431, 21.503], [-5.676, -7.032, 21.478]]}, "structure_relaxed_in_r2scan": {"lattice_angstrom": [[-7.765, -2.69, 0.0], [-1.553, -8.069, 0.0], [-0.777, 0.755, 36.993]], "species": ["S", "Cu", "Cu", "Cu", "Cu", "Cu", "S", "S", "S", "S", "S", "S", "Al", "Al", "Al", "Al", "Al", "Al", "Al", "N", "N", "N", "N", "N", "N", "N", "Al", "Al", "Al", "Al", "Al", "Al", "Al", "N", "N", "N", "N", "N", "N", "N", "Al", "Al", "Al", "Al", "Al", "Al", "Al", "N", "N", "N", "N", "N", "N", "N", "Al", "Al", "Al", "Al", "Al", "Al", "Al", "N", "N", "N", "N", "N", "N", "N", "Al", "Al", "Al", "Al", "Al", "Al", "Al", "N", "N", "N", "N", "N", "N", "N", "Al", "Al", "Al", "Al", "Al", "Al", "Al", "N", "N", "N", "N", "N", "N", "N", "Al", "Al", "Al", "Al", "Al", "Al", "Al", "N", "N", "N", "N", "N", "N", "N", "Al", "Al", "Al", "Al", "Al", "Al", "Al", "N", "N", "N", "N", "N", "N", "N", "Al", "Al", "Al", "Al", "Al", "Al", "Al", "N", "N", "N", "N", "N", "N", "S", "S", "S", "Cu", "Cu", "Cu", "Cu", "Cu", "S", "S", "S", "S", "S", "S", "S", "S", "Cu", "Cu", "Cu", "Cu", "S", "S", "S", "S", "S", "S", "S", "S", "Cu", "Cu", "Cu", "Cu", "S", "S", "S", "S", "S", "S", "S"], "cartesian_positions_angstrom": [[-6.918, -5.231, -15.024], [-4.036, -1.691, -14.555], [-7.641, -3.118, -14.561], [-8.461, -6.884, -14.489], [-4.673, -5.724, -14.235], [-2.734, -3.19, -12.854], [-2.878, -5.384, -12.63], [-6.896, -2.907, -12.466], [-4.87, -2.164, -12.433], [-7.666, -7.103, -12.363], [-5.618, -6.408, -12.284], [-1.88, -1.212, -12.197], [-4.61, -8.118, -10.366], [-3.086, -5.362, -10.34], [-7.736, -2.721, -10.3], [-1.558, -2.61, -10.303], [-6.163, -5.436, -10.223], [-7.763, -8.02, -10.194], [-4.66, -2.646, -10.166], [-3.084, -7.168, -9.735], [-4.645, -4.469, -9.7], [-1.569, -4.434, -9.686], [-7.714, -4.516, -9.676], [-7.79, -9.826, -9.645], [-6.17, -7.232, -9.61], [-3.12, -1.793, -9.588], [-3.106, -7.176, -7.809], [-4.651, -4.485, -7.776], [-1.563, -4.467, -7.779], [-7.755, -4.497, -7.771], [-7.78, -9.854, -7.749], [-3.104, -1.787, -7.726], [-6.194, -7.196, -7.736], [-3.104, -5.385, -7.188], [-0.009, -0.008, -7.184], [-6.199, -5.386, -7.176], [-4.671, -2.694, -7.166], [-7.776, -8.062, -7.165], [-1.546, -2.688, -7.16], [-4.638, -8.066, -7.147], [-7.77, -8.067, -5.269], [-6.208, -5.38, -5.275], [-4.663, -2.694, -5.268], [-4.65, -8.067, -5.262], [-3.104, -5.384, -5.282], [-1.549, -2.692, -5.268], [-0.005, -0.002, -5.28], [-1.557, -4.484, -4.677], [-7.761, -4.483, -4.68], [-7.769, -9.864, -4.682], [-6.212, -7.174, -4.68], [-4.656, -4.486, -4.68], [-3.106, -1.795, -4.679], [-3.101, -7.171, -4.674], [-1.553, -4.483, -2.781], [-7.765, -4.483, -2.781], [-7.765, -9.863, -2.781], [-6.212, -7.173, -2.781], [-4.659, -4.483, -2.781], [-3.106, -1.793, -2.781], [-3.106, -7.173, -2.781], [-7.765, -8.069, -2.193], [-6.212, -5.38, -2.193], [-4.659, -2.69, -2.193], [-4.659, -8.069, -2.193], [-3.106, -5.38, -2.193], [-1.553, -2.69, -2.193], [0.0, 0.0, -2.193], [-7.765, -8.069, -0.294], [-6.212, -5.38, -0.294], [-4.659, -2.69, -0.294], [-4.659, -8.069, -0.294], [-3.106, -5.38, -0.294], [-1.553, -2.69, -0.294], [0.0, 0.0, -0.294], [-1.553, -4.483, 0.294], [-7.765, -4.483, 0.294], [-7.765, -9.863, 0.294], [-6.212, -7.173, 0.294], [-4.659, -4.483, 0.294], [-3.106, -1.793, 0.294], [-3.106, -7.173, 0.294], [-1.553, -4.483, 2.193], [-7.765, -4.483, 2.193], [-7.765, -9.863, 2.193], [-6.212, -7.173, 2.193], [-4.659, -4.483, 2.193], [-3.106, -1.793, 2.193], [-3.106, -7.173, 2.193], [-7.765, -8.069, 2.781], [-6.212, -5.38, 2.781], [-4.659, -2.69, 2.781], [-4.659, -8.069, 2.781], [-3.106, -5.38, 2.781], [-1.553, -2.69, 2.781], [0.0, 0.0, 2.781], [-7.764, -8.065, 4.682], [-6.208, -5.382, 4.68], [-4.66, -2.691, 4.688], [-4.66, -8.065, 4.679], [-3.106, -5.378, 4.686], [-1.549, -2.691, 4.677], [-0.001, 0.003, 4.684], [-1.551, -4.481, 5.274], [-7.76, -4.486, 5.261], [-7.766, -9.854, 5.26], [-6.211, -7.172, 5.288], [-4.662, -4.488, 5.274], [-3.098, -1.788, 5.259], [-3.112, -7.172, 5.268], [-3.099, -1.789, 7.151], [-7.763, -4.481, 7.154], [-7.764, -9.853, 7.161], [-3.108, -7.161, 7.171], [-1.554, -4.485, 7.182], [-4.647, -4.491, 7.186], [-6.218, -7.172, 7.197], [-4.651, -2.68, 7.694], [-1.556, -8.071, 7.715], [-1.545, -2.681, 7.759], [-3.097, -5.382, 7.762], [-7.762, -8.064, 7.787], [-4.662, -8.072, 7.786], [-6.224, -5.378, 7.796], [-4.689, -2.697, 9.578], [-1.57, -8.001, 9.614], [-1.531, -2.76, 9.651], [-4.516, -8.084, 9.674], [-6.176, -5.233, 9.694], [-7.887, -8.146, 9.7], [-3.112, -5.381, 9.721], [-7.764, -9.909, 10.146], [-3.105, -1.834, 10.155], [-7.804, -4.415, 10.207], [-4.63, -4.429, 10.16], [-3.066, -7.16, 10.244], [-1.566, -4.482, 10.258], [-6.2, -7.167, 10.832], [-3.146, -2.094, 11.898], [-7.738, -4.104, 11.971], [-6.178, -2.39, 12.031], [-4.283, -4.093, 12.104], [-1.379, -4.459, 12.258], [-2.956, -7.636, 12.304], [-6.152, -8.861, 13.114], [-3.12, -5.545, 13.258], [-7.711, -7.46, 14.039], [-5.429, -2.851, 14.078], [-4.22, -8.356, 14.255], [-2.13, -2.151, 14.844], [-6.511, -5.952, 14.712], [-8.795, -10.609, 14.966], [-3.205, -5.334, 15.314], [-4.773, -7.075, 16.13], [-7.85, -4.509, 16.07], [-8.645, -8.492, 16.052], [-3.877, -3.11, 16.128], [-6.271, -8.909, 16.758], [-5.72, -3.999, 17.414], [-3.0, -8.301, 17.438], [-0.677, -3.737, 17.356], [-5.125, -5.808, 18.122], [-1.79, -6.826, 18.065], [-2.529, -3.376, 18.11], [-6.254, -8.931, 18.778], [-6.207, -2.666, 19.342], [-3.163, -5.377, 19.516], [-2.343, -1.338, 19.415], [-7.025, -6.711, 19.402], [-7.726, -4.473, 19.953], [-1.145, -4.885, 20.711], [-4.535, -3.922, 20.894], [-3.747, -7.408, 20.82], [-8.255, -9.43, 21.264], [-3.281, -2.416, 21.519], [-5.638, -7.035, 21.524]]}}, {"contact_face": "(111)", "contact_strains_percent": [0.4, 0.4], "area_angstrom2": 58.5, "formula": "Al63Cu16N62S31", "electron_barrier_eV": 3.89, "hole_barrier_eV": 1.72, "interface_energy_J_per_m2": 1.21, "rough_electron_barrier_at_the_opposite_face_eV": 2.11, "k_mesh": [4, 4, 1], "largest_force_eV_per_angstrom": 0.098, "relaxation_settled": true, "thickest_mixed_layer_angstrom": 0.0, "contact_atoms": 47, "contact_atoms_over_3.6_angstrom_from_the_semiconductors": 32, "structure_from_the_learned_potential": {"lattice_angstrom": [[6.212, 5.38, 0.0], [-7.765, 2.69, 0.0], [-6.714, -1.337, 36.294]], "species": ["S", "Cu", "Cu", "Cu", "Cu", "S", "S", "S", "S", "S", "S", "Al", "Al", "Al", "Al", "Al", "Al", "Al", "N", "N", "N", "N", "N", "N", "N", "Al", "Al", "Al", "Al", "Al", "Al", "Al", "N", "N", "N", "N", "N", "N", "N", "Al", "Al", "Al", "Al", "Al", "Al", "Al", "N", "N", "N", "N", "N", "N", "N", "Al", "Al", "Al", "Al", "Al", "Al", "Al", "N", "N", "N", "N", "N", "N", "N", "Al", "Al", "Al", "Al", "Al", "Al", "Al", "N", "N", "N", "N", "N", "N", "N", "Al", "Al", "Al", "Al", "Al", "Al", "Al", "N", "N", "N", "N", "N", "N", "N", "Al", "Al", "Al", "Al", "Al", "Al", "Al", "N", "N", "N", "N", "N", "N", "N", "Al", "Al", "Al", "Al", "Al", "Al", "Al", "N", "N", "N", "N", "N", "N", "N", "Al", "Al", "Al", "Al", "Al", "Al", "Al", "N", "N", "N", "N", "N", "N", "S", "Cu", "S", "Cu", "Cu", "Cu", "S", "S", "S", "S", "S", "S", "S", "Cu", "Cu", "Cu", "Cu", "S", "S", "S", "S", "S", "S", "S", "S", "Cu", "Cu", "Cu", "Cu", "S", "S", "S", "S", "S", "S", "S"], "cartesian_positions_angstrom": [[-3.812, 2.175, -14.883], [0.193, 7.259, -14.574], [3.734, 5.721, -14.565], [0.853, 3.061, -14.484], [-3.073, 4.293, -14.479], [-3.718, 5.326, -12.57], [0.033, 5.506, -12.483], [1.916, 2.528, -12.475], [-1.371, 2.288, -12.393], [4.307, 5.589, -12.379], [-6.135, 2.245, -12.226], [-1.538, 8.055, -10.313], [-3.142, 5.352, -10.277], [-4.739, 2.663, -10.226], [0.012, 5.365, -10.233], [3.187, 5.397, -10.22], [1.553, 2.702, -10.19], [-1.536, 2.658, -10.176], [-1.58, 6.261, -9.73], [-3.143, 3.554, -9.728], [1.595, 6.257, -9.7], [3.112, 3.606, -9.677], [0.004, 3.593, -9.656], [-6.24, 3.607, -9.625], [-1.499, 0.885, -9.588], [-1.563, 6.279, -7.774], [-3.118, 3.581, -7.765], [1.567, 6.272, -7.751], [3.109, 3.592, -7.742], [0.001, 3.593, -7.734], [-6.224, 3.588, -7.721], [-1.535, 0.889, -7.703], [-0.002, 5.392, -7.2], [-3.106, 5.372, -7.196], [-4.66, 2.685, -7.188], [-1.559, 2.699, -7.182], [1.555, 2.697, -7.173], [3.108, 5.378, -7.167], [-1.546, 8.052, -7.154], [-4.657, 2.688, -5.267], [-3.104, 5.377, -5.272], [-1.555, 2.695, -5.264], [-0.002, 5.384, -5.274], [0.003, -0.008, -5.252], [1.555, 2.692, -5.26], [3.105, 5.379, -5.257], [-6.209, 3.586, -4.689], [3.11, 3.584, -4.689], [-3.108, 3.586, -4.69], [-1.554, 6.269, -4.686], [-1.552, 0.898, -4.69], [0.0, 3.59, -4.694], [1.55, 6.276, -4.691], [-6.212, 3.586, -2.781], [3.106, 3.586, -2.781], [-3.106, 3.586, -2.781], [-1.553, 6.276, -2.781], [-1.553, 0.897, -2.781], [0.0, 3.586, -2.781], [1.553, 6.276, -2.781], [-4.659, 2.69, -2.193], [-3.106, 5.38, -2.193], [-1.553, 2.69, -2.193], [0.0, 5.38, -2.193], [0.0, 0.0, -2.193], [1.553, 2.69, -2.193], [3.106, 5.38, -2.193], [-4.659, 2.69, -0.294], [-3.106, 5.38, -0.294], [-1.553, 2.69, -0.294], [0.0, 5.38, -0.294], [0.0, 0.0, -0.294], [1.553, 2.69, -0.294], [3.106, 5.38, -0.294], [-6.212, 3.586, 0.294], [3.106, 3.586, 0.294], [-3.106, 3.586, 0.294], [-1.553, 6.276, 0.294], [-1.553, 0.897, 0.294], [0.0, 3.586, 0.294], [1.553, 6.276, 0.294], [-6.212, 3.586, 2.193], [3.106, 3.586, 2.193], [-3.106, 3.586, 2.193], [-1.553, 6.276, 2.193], [-1.553, 0.897, 2.193], [0.0, 3.586, 2.193], [1.553, 6.276, 2.193], [-4.659, 2.69, 2.781], [-3.106, 5.38, 2.781], [-1.553, 2.69, 2.781], [0.0, 5.38, 2.781], [0.0, 0.0, 2.781], [1.553, 2.69, 2.781], [3.106, 5.38, 2.781], [-4.657, 2.689, 4.687], [-3.109, 5.383, 4.679], [-1.548, 2.688, 4.682], [0.004, 5.374, 4.684], [-0.002, 0.004, 4.682], [1.555, 2.692, 4.682], [3.104, 5.378, 4.68], [-6.213, 3.592, 5.266], [3.103, 3.59, 5.293], [-3.097, 3.592, 5.26], [-1.554, 6.275, 5.257], [-1.562, 0.894, 5.277], [0.004, 3.58, 5.282], [1.557, 6.27, 5.274], [-1.549, 6.28, 7.142], [-3.089, 3.583, 7.152], [-6.207, 3.588, 7.166], [1.553, 6.277, 7.179], [-1.566, 0.895, 7.181], [0.002, 3.578, 7.19], [3.094, 3.598, 7.203], [-4.642, 2.701, 7.697], [6.206, 5.376, 7.724], [-0.008, 5.38, 7.744], [-3.106, 5.388, 7.76], [-1.551, 2.681, 7.773], [1.56, 2.681, 7.811], [3.096, 5.382, 7.837], [-4.642, 2.721, 9.59], [0.006, 0.021, 9.609], [-3.038, 5.286, 9.624], [0.072, 5.37, 9.642], [-1.539, 2.681, 9.702], [1.43, 2.566, 9.727], [3.08, 5.57, 9.768], [-1.538, 6.266, 10.148], [-3.091, 3.56, 10.202], [-0.014, 3.608, 10.213], [-6.204, 3.482, 10.201], [1.488, 6.378, 10.234], [-1.495, 0.893, 10.277], [3.102, 3.58, 10.842], [-5.626, 2.212, 11.883], [-1.566, 6.446, 11.892], [0.282, 3.853, 12.098], [-3.256, 3.823, 12.117], [4.98, 5.753, 12.179], [-1.431, 2.598, 12.876], [1.977, 6.472, 13.402], [-6.135, 3.916, 13.413], [1.154, 4.68, 13.929], [-4.242, 4.316, 14.058], [5.099, 4.855, 14.208], [-1.362, 2.704, 14.894], [0.26, 0.875, 15.432], [-3.699, 2.236, 15.437], [-0.486, 4.887, 15.576], [3.466, 3.644, 15.36], [0.238, 7.118, 16.084], [-2.486, 5.333, 16.73], [3.191, 5.589, 16.745], [1.692, 2.375, 16.691], [-3.162, 3.536, 17.411], [-1.137, 0.57, 17.441], [0.452, 3.784, 17.477], [0.244, 7.131, 18.114], [1.833, 5.323, 18.75], [-2.057, 6.669, 18.774], [-5.165, 3.998, 18.731], [-1.277, 2.613, 18.758], [3.42, 3.532, 19.347], [0.592, 1.764, 20.102], [-1.457, 4.668, 20.055], [-2.971, 1.445, 20.034], [0.005, -0.063, 20.845], [0.426, 5.081, 20.734], [-4.255, 2.897, 20.699]]}, "structure_relaxed_in_r2scan": {"lattice_angstrom": [[6.212, 5.38, 0.0], [-7.765, 2.69, 0.0], [-6.652, -1.346, 36.341]], "species": ["S", "Cu", "Cu", "Cu", "Cu", "S", "S", "S", "S", "S", "S", "Al", "Al", "Al", "Al", "Al", "Al", "Al", "N", "N", "N", "N", "N", "N", "N", "Al", "Al", "Al", "Al", "Al", "Al", "Al", "N", "N", "N", "N", "N", "N", "N", "Al", "Al", "Al", "Al", "Al", "Al", "Al", "N", "N", "N", "N", "N", "N", "N", "Al", "Al", "Al", "Al", "Al", "Al", "Al", "N", "N", "N", "N", "N", "N", "N", "Al", "Al", "Al", "Al", "Al", "Al", "Al", "N", "N", "N", "N", "N", "N", "N", "Al", "Al", "Al", "Al", "Al", "Al", "Al", "N", "N", "N", "N", "N", "N", "N", "Al", "Al", "Al", "Al", "Al", "Al", "Al", "N", "N", "N", "N", "N", "N", "N", "Al", "Al", "Al", "Al", "Al", "Al", "Al", "N", "N", "N", "N", "N", "N", "N", "Al", "Al", "Al", "Al", "Al", "Al", "Al", "N", "N", "N", "N", "N", "N", "S", "Cu", "S", "Cu", "Cu", "Cu", "S", "S", "S", "S", "S", "S", "S", "Cu", "Cu", "Cu", "Cu", "S", "S", "S", "S", "S", "S", "S", "S", "Cu", "Cu", "Cu", "Cu", "S", "S", "S", "S", "S", "S", "S"], "cartesian_positions_angstrom": [[-3.823, 2.218, -14.913], [0.19, 7.281, -14.644], [3.669, 5.724, -14.563], [0.834, 3.067, -14.457], [-3.081, 4.346, -14.505], [-3.708, 5.321, -12.57], [0.001, 5.465, -12.474], [1.921, 2.506, -12.485], [-1.34, 2.27, -12.393], [4.28, 5.579, -12.386], [-6.146, 2.214, -12.234], [-1.533, 8.05, -10.326], [-3.142, 5.351, -10.289], [-4.747, 2.658, -10.254], [0.007, 5.358, -10.242], [3.188, 5.392, -10.239], [1.554, 2.698, -10.212], [-1.534, 2.651, -10.189], [-1.581, 6.256, -9.708], [-3.143, 3.548, -9.723], [1.593, 6.255, -9.69], [3.111, 3.602, -9.666], [0.004, 3.587, -9.644], [-6.237, 3.607, -9.616], [-1.5, 0.88, -9.581], [-1.563, 6.279, -7.783], [-3.119, 3.578, -7.781], [1.568, 6.272, -7.766], [3.108, 3.592, -7.755], [0.003, 3.59, -7.742], [-6.224, 3.588, -7.732], [-1.534, 0.888, -7.715], [-0.0, 5.391, -7.193], [-3.107, 5.37, -7.19], [-4.66, 2.685, -7.181], [-1.559, 2.699, -7.175], [1.556, 2.697, -7.162], [3.108, 5.378, -7.161], [-1.546, 8.053, -7.146], [-4.657, 2.688, -5.27], [-3.105, 5.376, -5.275], [-1.556, 2.695, -5.267], [-0.001, 5.385, -5.277], [0.003, -0.007, -5.254], [1.555, 2.692, -5.261], [3.105, 5.379, -5.261], [-6.209, 3.586, -4.685], [3.11, 3.585, -4.686], [-3.108, 3.586, -4.687], [-1.554, 6.27, -4.684], [-1.552, 0.899, -4.687], [-0.0, 3.591, -4.69], [1.551, 6.276, -4.687], [-6.212, 3.586, -2.781], [3.106, 3.586, -2.781], [-3.106, 3.586, -2.781], [-1.553, 6.276, -2.781], [-1.553, 0.897, -2.781], [0.0, 3.586, -2.781], [1.553, 6.276, -2.781], [-4.659, 2.69, -2.193], [-3.106, 5.38, -2.193], [-1.553, 2.69, -2.193], [0.0, 5.38, -2.193], [0.0, 0.0, -2.193], [1.553, 2.69, -2.193], [3.106, 5.38, -2.193], [-4.659, 2.69, -0.294], [-3.106, 5.38, -0.294], [-1.553, 2.69, -0.294], [0.0, 5.38, -0.294], [0.0, 0.0, -0.294], [1.553, 2.69, -0.294], [3.106, 5.38, -0.294], [-6.212, 3.586, 0.294], [3.106, 3.586, 0.294], [-3.106, 3.586, 0.294], [-1.553, 6.276, 0.294], [-1.553, 0.897, 0.294], [0.0, 3.586, 0.294], [1.553, 6.276, 0.294], [-6.212, 3.586, 2.193], [3.106, 3.586, 2.193], [-3.106, 3.586, 2.193], [-1.553, 6.276, 2.193], [-1.553, 0.897, 2.193], [0.0, 3.586, 2.193], [1.553, 6.276, 2.193], [-4.659, 2.69, 2.781], [-3.106, 5.38, 2.781], [-1.553, 2.69, 2.781], [0.0, 5.38, 2.781], [0.0, 0.0, 2.781], [1.553, 2.69, 2.781], [3.106, 5.38, 2.781], [-4.661, 2.696, 4.696], [-3.114, 5.389, 4.685], [-1.554, 2.694, 4.688], [-0.002, 5.38, 4.689], [-0.007, 0.01, 4.69], [1.55, 2.698, 4.691], [3.099, 5.384, 4.683], [-6.218, 3.598, 5.257], [3.1, 3.599, 5.285], [-3.101, 3.6, 5.252], [-1.558, 6.281, 5.248], [-1.569, 0.901, 5.266], [-0.002, 3.589, 5.271], [1.552, 6.277, 5.262], [-1.56, 6.292, 7.143], [-3.097, 3.594, 7.155], [-6.217, 3.6, 7.17], [1.546, 6.29, 7.173], [-1.577, 0.906, 7.178], [-0.007, 3.592, 7.188], [3.086, 3.613, 7.204], [-4.65, 2.711, 7.677], [6.191, 5.386, 7.702], [-0.016, 5.398, 7.726], [-3.116, 5.399, 7.746], [-1.557, 2.691, 7.756], [1.549, 2.7, 7.778], [3.085, 5.4, 7.826], [-4.667, 2.749, 9.579], [-0.002, 0.034, 9.6], [-3.049, 5.299, 9.621], [0.051, 5.396, 9.633], [-1.549, 2.699, 9.698], [1.412, 2.586, 9.699], [3.058, 5.594, 9.768], [-1.557, 6.285, 10.132], [-3.105, 3.569, 10.174], [-0.026, 3.633, 10.178], [-6.224, 3.514, 10.142], [1.466, 6.408, 10.23], [-1.506, 0.907, 10.265], [3.077, 3.597, 10.815], [-5.585, 2.097, 11.913], [-1.589, 6.433, 11.903], [0.278, 3.826, 12.087], [-3.21, 3.775, 12.114], [4.988, 5.723, 12.172], [-1.404, 2.547, 12.896], [2.007, 6.375, 13.422], [-6.09, 3.787, 13.407], [1.123, 4.622, 13.948], [-4.211, 4.233, 14.056], [5.14, 4.8, 14.189], [-1.344, 2.654, 14.912], [0.304, 0.823, 15.422], [-3.653, 2.15, 15.469], [-0.527, 4.826, 15.559], [3.53, 3.554, 15.379], [0.271, 7.026, 16.098], [-2.483, 5.276, 16.753], [3.228, 5.527, 16.758], [1.697, 2.305, 16.729], [-3.171, 3.49, 17.422], [-1.105, 0.525, 17.443], [0.454, 3.707, 17.504], [0.255, 7.04, 18.112], [1.865, 5.281, 18.764], [-2.006, 6.644, 18.792], [-5.141, 3.98, 18.72], [-1.246, 2.598, 18.793], [3.487, 3.564, 19.367], [0.663, 1.74, 20.128], [-1.43, 4.653, 20.102], [-2.921, 1.47, 20.046], [0.063, -0.071, 20.872], [0.464, 5.087, 20.744], [-4.243, 2.902, 20.693]]}}], "notes_on_the_results": {"notes": ["the search could add or remove atoms at the chemical potentials given, as if from a reservoir, and the interface energy includes what that gained; had the two crystals been their only source, with pure elements left over, the same cells would give 1.45 J/m², or less if those elements reacted in turn"]}, "run_times": ["structure search with the learned potential PET-MAD, 2 runs (172 to 176 atoms): 846 to 1,254 s each on 16 vCPUs (AMD EPYC).", "r²SCAN relaxation in our DFT code, 2 runs (172 to 176 atoms): 225 to 234 s each on 16 vCPUs (AMD EPYC, Intel Xeon).", "r²SCAN single point in our DFT code (176 atoms): 578 s on 16 vCPUs (AMD EPYC).", "r²SCAN single point in our DFT code (172 atoms): 175 s on 16 vCPUs (AMD EPYC)."]}